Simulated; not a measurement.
{"formula": "Cs2PdBr4Cl2", "space_group": "I4/mmm", "property": "relaxed structure and formation energy", "method": {"name": "r²SCAN+rVV10", "program": "dft"}, "notes": ["A learned potential took the relaxation's first steps, and DFT finished it. No distortion of lower symmetry was looked for, except any that an order of spins or orbitals brings, so the crystal may be unstable against one.", "The hull is built from a list of measured and predicted phases of these elements, in the same method. Most of those were relaxed by a learned potential and then loosely by DFT, which in a few left the potential's cell as it was.", "In our tests the cohesive energies of 22 transition metals missed by 0.4 eV per atom on average, and a compound carries its elements' errors in proportion.", "The formation energy is relative to bcc Cs, fcc Pd (ferromagnetic in r²SCAN+rVV10, unlike the real metal; the moments lower that metal by about 10 meV per Pd atom), solid Br₂ and Cl₂ molecules.", "Our list of phases has no other structure of this formula, so none was compared."], "caution": "Some of these results are doubtful; see the notes after them.", "values": {"formation_energy_eV_per_atom": -1.304, "energy_above_hull_meV_per_atom": 3, "cohesive_energy_eV_per_atom": 2.92, "band_gap_eV": 0.61, "gap_is_direct": false, "least_direct_gap_eV": 0.74, "density_g_per_cm3": 4.47, "volume_Å3_per_atom": 31.46, "magnetic_order": "none", "dimensions_of_bonding": 3, "is_polar": false, "nearest_neighbours_Å": {"Pd–Cl": 2.34, "Pd–Br": 2.49, "Cs–Cl": 3.66}, "neighbours": {"Cs": "4 Cl at 3.66 Å and 8 Br at 3.71 Å [CsCl₄Br₈ cuboctahedron]", "Pd": "2 Cl at 2.34 Å and 4 Br at 2.49 Å [PdCl₂Br₄ octahedron]", "Br": "1 Pd at 2.49 Å and 4 Cs at 3.71 Å", "Cl": "1 Pd at 2.34 Å and 4 Cs at 3.66 Å"}, "lowest_mixture_of_other_formulas": [{"formula": "Cs2PdBr6", "space_group": "Fm-3m", "share_of_atoms": 0.667, "formation_energy_eV_per_atom": -1.194, "structure_is_from": "the Materials Project"}, {"formula": "Cs2PdCl6", "space_group": "Fm-3m", "share_of_atoms": 0.333, "formation_energy_eV_per_atom": -1.532, "structure_is_from": "the Materials Project"}], "energy_above_that_mixture_meV_per_atom": 3}, "structure": {"cell": {"a": 7.29, "c": 10.654}, "sites": [["Cs", "4d", 0, 0.5, 0.25], ["Pd", "2a", 0, 0, 0], ["Br", "8h", 0.2415, 0.2415, 0], ["Cl", "4e", 0, 0, 0.2197]], "relaxed_in": "r²SCAN+rVV10", "before_relaxation": {"source": "a calculated one from the Alexandria database", "space_group": "I4/mmm", "cell": {"a": 7.568, "c": 11.156}, "sites": [["Cs", "4d", 0, 0.5, 0.25], ["Pd", "2a", 0, 0, 0], ["Br", "8h", 0.2351, 0.2351, 0], ["Cl", "4e", 0, 0, 0.2114]]}}, "notes_on_the_results": {"notes": ["With a gap as narrow as this crystal's, r²SCAN+rVV10 can put the wrong valley lowest, as it does in Ge.", "No moments survive from a start with parallel spins.", "The band gap is indirect, from Γ to the zone-boundary point k = (0.5, 0.5, 0). The least direct gap lies at the zone-boundary point k = (0, 0, 1). Here k is in the reciprocal axes of the conventional cell.", "In our tests on compounds of Rh, Ir, Pd, Pt or Au with oxygen or a halogen, so narrow a gap in r²SCAN+rVV10 was typically 45 to 65% narrower than HSE06's, which may itself be too wide."], "on_the_method": {"known_error": "On compounds with a large volume per atom in our tests, it missed measured formation enthalpies by 0.06 eV per atom and volumes by 1.7% on average. Its competing phases and elements may have used any of our builds. Put on one zero, their energies agreed within 0.13 meV per atom in nine of ten, but about one magnetic run in fifty ended in another state."}}, "run_times": {"relaxation_and_ground_state": ["The learned potential PET-MAD, first guess at the structure, which DFT may not use (9 atoms): 12 s on 4 vCPUs (AMD EPYC).", "r²SCAN+rVV10 single point, 3 runs (9 atoms): from 12 s (5×5×5 k-mesh) to 17 s (128 k-points) on 4 vCPUs (Intel Xeon), summing to 42 s.", "r²SCAN+rVV10 relaxation (9 atoms, 75 k-points, 6 steps): 20 s on 4 vCPUs (Intel Xeon).", "r²SCAN+rVV10 single point with band energies (9 atoms, 75 k-points, bands at 62 k-points): 11 s on 16 vCPUs (Intel Xeon).", "r²SCAN+rVV10 single point with band energies (9 atoms, 75 k-points, bands at 10 k-points): 12 s on 4 vCPUs (Intel Xeon).", "Together these used 8.7 vCPU-minutes."]}}